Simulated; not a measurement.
{"formula": "CH3N2ORb", "space_group": "Pbca", "property": "band gap", "method": {"name": "HSE06, without phonons or spin–orbit coupling, but for the values that name the coupling", "program": "dft", "known_error": "In our tests on crystals other than halides to which it gave 4 to 6 eV, HSE06 missed 14 measured band gaps by 0.4 eV on average, nearly always too narrow, and 28 edges of absorption by as much, either way."}, "notes": ["Coordinates of k are in the reciprocal axes of the conventional cell."], "structure": {"cell": {"a": 7.14, "b": 7.24, "c": 13.843}, "sites": [["Rb", "8c", 0.1013, 0.0397, 0.1887], ["C", "8c", 0.124, 0.2054, 0.4074], ["O", "8c", 0.0284, 0.6243, 0.1188], ["N", "8c", 0.1633, 0.1991, 0.5057], ["N", "8c", 0.2296, 0.2035, 0.8456], ["H", "8c", 0.1127, 0.0858, 0.5411], ["H", "8c", 0.1601, 0.6457, 0.8813], ["H", "8c", 0.2092, 0.7455, 0.5277]], "relaxed_in": "r²SCAN+rVV10", "starting_structure": "a calculated one from the Materials Project"}, "values": {"band_gap_eV": 5.95, "gap_type": "direct", "valence_top_at": "Γ", "conduction_bottom_at": "Γ", "least_direct_gap_eV": 5.95, "band_gap_with_spin_orbit_eV": 5.95}, "ground_state": {"method": "r²SCAN+rVV10", "program": "dft", "energy_above_hull_meV_per_atom": 17, "band_gap_eV": 4.92, "magnetic_order": "none"}, "notes_on_the_results": {"notes": ["The valence bands are as high at the zone-boundary point k = (0, 0, 0.5), to within 0.01 eV.", "Spin–orbit coupling doesn't change the gap in r²SCAN on this structure, and so is taken not to change HSE06's."]}, "run_times": {"this_property": ["HSE06 single point with band energies (64 atoms, 8 k-points, bands at 4 k-points): 31 s on 32 vCPUs (AMD EPYC).", "r²SCAN single point, 2 runs (64 atoms): 10 s (18 k-points) and 20 s (72 k-points) on 16 vCPUs (AMD EPYC).", "r²SCAN single point with band energies, 2 runs (64 atoms, 18 k-points): 13 s (bands at 8 k-points) and 22 s (bands at 37 k-points) on 16 vCPUs (AMD EPYC).", "r²SCAN+SOC single point with band energies (64 atoms, 18 k-points, with a search for the band edges over many further k-points): 33 s on 16 vCPUs (AMD EPYC).", "Together these used 43 vCPU-minutes.", "Of these, the runs added for a study of the band edges with spin–orbit coupling (methods run: r²SCAN, r²SCAN+SOC) used 26 vCPU-minutes.", "A calculation may also rest on runs that weren't added for it."]}}